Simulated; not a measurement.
{"formula": "InAlSb2", "space_group": "I-42d", "property": "Seebeck coefficient against doping and temperature", "of": {"carriers": "electrons"}, "method": {"name": "Boltzmann equation at a constant relaxation time, on r²SCAN's bands with spin–orbit coupling and without rVV10", "program": "The DFT code and BoltzTraP2 26.3.1", "known_error": "In our tests on 18 doped crystals with gaps under 1 eV in r²SCAN, it missed 76 measured coefficients by 24 μV/K in the median, and nine in ten by under 100."}, "notes": ["BoltzTraP2 interpolated the bands from 238 k-points that symmetry leaves distinct, and misses further points near the edges by about 4 meV.", "Each mass is that of one parabolic band with as many electrons and the same conductivity or Seebeck coefficient. Those are of the electrons alone, and count the undoped crystal's own among them.", "The values without an axis are for grains of all orientations side by side.", "While one sign of carrier conducts, the coefficient depends on how the relaxation time changes with energy, and not on its length. The second set of values has scattering in proportion to the density of states, which in doped crystals missed measurements by more, nearly always falling short, and sometimes had the wrong sign.", "Doping only moves the Fermi level in the static crystal's bands, which is crude at 10²¹ per cm³. Phonon drag and polarons are left out, and whether the crystal can be so doped or so heated isn't calculated.", "The remaining notes are on the crystal's structure and ground state.", "Without spin–orbit coupling, a narrow gap in r²SCAN+rVV10 of a compound of Sb, Te, Hg or Tl can be too wide as well as too narrow.", "With spin–orbit coupling a gap in r²SCAN+rVV10 is usually too narrow, so it needn't be nearer the real one than the gap without."], "caution": "Some of these results are doubtful; see the notes after them.", "structure": {"cell": {"a": 6.335, "c": 12.634}, "sites": [["In", "4a", 0, 0, 0], ["Al", "4b", 0, 0, 0.5], ["Sb", "8d", 0.271, 0.25, 0.125]], "relaxed_in": "r²SCAN+rVV10", "starting_structure": "a calculated one from the Alexandria database"}, "values": {"net_doping_per_cm3": [1e+18, 1e+19, 1e+20, 1e+21], "seebeck_coefficient_microvolt_per_K": {"300 K": [-302, -202, -90, -39], "600 K": [-508, -324, -168, -75], "900 K": [-591, -409, -232, -106]}, "seebeck_coefficient_with_scattering_by_density_of_states_microvolt_per_K": {"300 K": [-129, 6, -35, -8], "600 K": [-291, -114, -40, -6], "900 K": [-393, -208, -71, -14]}, "seebeck_coefficient_by_axis_microvolt_per_K": {"a": {"300 K": [-306, -204, -91, -39], "600 K": [-511, -327, -171, -76], "900 K": [-595, -413, -236, -108]}, "c": {"300 K": [-296, -199, -88, -39], "600 K": [-502, -319, -162, -72], "900 K": [-581, -401, -224, -99]}}, "conductivity_over_relaxation_time_1e18_per_ohm_m_s": {"300 K": [0.26, 2.0, 16, 99], "600 K": [0.17, 1.6, 14, 95], "900 K": [0.14, 1.4, 12, 89]}, "conductivity_over_relaxation_time_by_axis_1e18_per_ohm_m_s": {"a": {"300 K": [0.26, 2.0, 16, 110], "600 K": [0.18, 1.7, 15, 100], "900 K": [0.15, 1.4, 13, 97]}, "c": {"300 K": [0.25, 1.8, 14, 80], "600 K": [0.16, 1.5, 13, 78], "900 K": [0.13, 1.2, 11, 72]}}, "undoped_seebeck_coefficient_microvolt_per_K": {"600 K": -415, "900 K": -282}, "undoped_seebeck_coefficient_with_scattering_by_density_of_states_microvolt_per_K": {"600 K": -674, "900 K": -384}, "undoped_seebeck_coefficient_by_axis_microvolt_per_K": {"a": {"600 K": -436, "900 K": -305}, "c": {"600 K": -371, "900 K": -232}}, "undoped_conductivity_over_relaxation_time_1e18_per_ohm_m_s": {"600 K": 0.00063, "900 K": 0.027}, "undoped_conductivity_over_relaxation_time_by_axis_1e18_per_ohm_m_s": {"a": {"600 K": 0.00065, "900 K": 0.028}, "c": {"600 K": 0.0006, "900 K": 0.025}}, "undoped_carriers_of_each_sign_per_cm3": {"600 K": 2600000000000000.0, "900 K": 1.3e+17}, "fermi_level_above_the_conduction_band_bottom_eV": {"300 K": [0.01, 0.08, 0.2, 0.43], "600 K": [-0.11, 0.02, 0.17, 0.42], "900 K": [-0.26, -0.08, 0.11, 0.39]}, "conductivity_mass_in_electron_masses": {"300 K": [0.11, 0.14, 0.18, 0.29], "600 K": [0.16, 0.17, 0.2, 0.3], "900 K": [0.2, 0.21, 0.23, 0.32]}, "seebeck_mass_in_electron_masses": {"300 K": [0.22, 0.45, 0.69, 1.3], "600 K": [0.56, 0.62, 0.78, 1.3], "900 K": [0.79, 0.81, 0.91, 1.3]}, "highest_power_factor_over_relaxation_time_1e10_W_per_m_K2_s": {"300 K": 15, "600 K": 54, "900 K": 100}, "doping_at_that_power_factor_per_cm3": {"300 K": 7e+20, "600 K": 8e+20, "900 K": 8e+20}, "seebeck_coefficient_at_that_power_factor_microvolt_per_K": {"300 K": -45, "600 K": -81, "900 K": -116}, "with_a_coefficient_of_at_least_100_microvolt_per_K": {"highest_power_factor_over_relaxation_time_1e10_W_per_m_K2_s": {"300 K": 13, "600 K": 52}, "doping_at_that_power_factor_per_cm3": {"300 K": 7e+19, "600 K": 4e+20}, "seebeck_coefficient_at_that_power_factor_microvolt_per_K": {"300 K": -106, "600 K": -100}}, "gap_of_these_bands_eV": 0.9}, "ground_state": {"method": "r²SCAN+rVV10", "program": "dft", "energy_above_hull_meV_per_atom": 0, "magnetic_order": "none"}, "notes_on_the_results": {"notes": ["The undoped crystal's own electrons and holes change the coefficient by 10 μV/K or more up to 10¹⁸ per cm³ at 900 K, and the second set's often at heavier doping and lower temperature too. Those values hang on the gap, and on giving electrons and holes the same relaxation time. r²SCAN usually makes a gap too narrow. HSE06 gives these bands a gap of 1.15 eV.", "The bands have a gap of 0.90 eV, against a gap of 1.11 eV without spin–orbit coupling.", "Within 0.3 eV of their bottom, the conduction bands have minima at Γ (one valley), at the zone-boundary point k = (0.5, 0.5, 0) (2 valleys, shared by 2 bands, 0.09 eV higher) and at a point near k = (0, 0, 0.47) (2 valleys, 0.27 eV higher). Here k is in the reciprocal axes of the conventional cell. Valleys with a barrier of under 15 meV between them count as one.", "The undoped values hang on the gap, and the coefficient above all on the assumption that electrons and holes have the same relaxation time. At 600 K they hold only for a perfect crystal, since a real one's defects can outnumber so few carriers. At 300 K the gap is too wide for the sums to give them.", "The highest power factor is sought among the dopings of 10¹⁷ to 10²¹ per cm³ that give the coefficient the carriers' own sign, and leave the Fermi level within 0.5 eV of the gap. At 300 and 600 K its coefficient is under 100 μV/K in size, so the carriers' own conduction of heat would leave a poor thermoelectric."]}, "run_times": {"this_property": ["r²SCAN single point, 2 runs (8 atoms): 6 s (36 k-points) and 11 s (147 k-points) on 4 vCPUs (AMD EPYC).", "r²SCAN single point with band energies, 2 runs (8 atoms, 36 k-points): 6 s (bands at 7 k-points) and 11 s (bands at 39 k-points) on 4 vCPUs (AMD EPYC).", "r²SCAN+SOC single point with band energies, 4 runs (8 atoms, 36 k-points): from 14 s (bands at 20 k-points) to 33 s (bands at 95 k-points) on 16 vCPUs (AMD EPYC), summing to 97 s.", "BoltzTraP2, band interpolation and Boltzmann transport (8 atoms, 18 bands, 238 irreducible k-points): 11 s on 4 vCPUs (AMD EPYC).", "BoltzTraP2, band interpolation and search for valleys (8 atoms, 18 bands, 238 irreducible k-points): 8 s on 4 vCPUs (AMD EPYC).", "Together these used 29 vCPU-minutes."]}}